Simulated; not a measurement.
{"what": "the F 1s, Ga 2p and N 1s XPS lines at a defect", "defect": "a dangling bond on Ga, backed by three N", "passivant": "F", "place": "0.6 Å into the Al₀.₂₅Ga₀.₇₅N from interface 1, the metal face, (0001), of Al₀.₂₅Ga₀.₇₅N under SiO₂", "stack": "SiO₂ on the polar faces of Al₀.₂₅Ga₀.₇₅N", "series": ["XPS lines: one dangling bond's passivants (at H156, a dangling bond on Ga, backed by three N) in a stack of SiO₂ on the polar faces of Al₀.₂₅Ga₀.₇₅N, by the passivant", "XPS lines: F on the dangling bonds in a stack of SiO₂ on the polar faces of Al₀.₂₅Ga₀.₇₅N"], "model": "The clean cell has 266 atoms and is 11.5 × 11.5 Å in the plane. It repeats 12 Å of Al₀.₂₅Ga₀.₇₅N and 13 Å of amorphous SiO₂, with no vacuum. In the plane the Al₀.₂₅Ga₀.₇₅N has r²SCAN's lattice constant of GaN (a = 3.184 Å). About a quarter of each plane's cations are Al, at random, but its band edges are an ordered alloy's. The film is one small, fully bonded network of about 2.3 g/cm³, which stands in for the glass. Interface 1 has nine Ga–O and three Al–O bonds to the film. Interface 2 has seven N–Si and four N–Ga bonds to the film, with four Ga atoms in the film beside it. Both faces' bonding was chosen by counting electrons, to fill every bond and to offset the crystal's polarisation. The cell has one threefold Al atom and three threefold O atoms. The cell began with the bonds of a model of SiO₂ on the polar faces of GaN. That is one of 48 networks that were annealed by switching bonds under a model of springs, with six H atoms on chosen sorts of site. The learned potential PET-MAD relaxed the lowest, and r²SCAN chose among eight for a low energy, a clean gap, a small field in the channel and a usual density. The cell was aged until 47 anneals and pushes with PET-MAD proposed nothing that r²SCAN put 0.01 eV lower. r²SCAN then relaxed its atoms and its period. A real interface has many local structures, and this is only one.", "method": "XPS binding energies by ΔSCF in VASP 6.6.1, with plane waves to 420 eV and PAW potentials, in the screened hybrid HSE06, the meta-GGA r²SCAN and the GGA PBEsol, each self-consistent. A binding energy is the total energy with one core electron taken from one atom, less the ground state's, with the atoms held. The valence electrons relax about the hole. The hole is spherical and has no spin, and the other core electrons are frozen, so there are no multiplets, spin–orbit splittings, satellites or widths. The structures were relaxed beforehand in our DFT code's HSE06. The runs have the one k-point (¼, ¼, ¼). The electron leaves the cell, and the hole's periodic images are removed by this study's own solution of Komsa and Pasquarello's model, with the layers' calculated optical permittivities. That leaves a lone hole at its nearest interface, with the thick layer on each side going on for ever, and with any layer of under 8.5 Å between them as it is. No layer has free carriers. The defect has the lowest form that a search found near its site, from starts that were built by rule or proposed by learned potentials. It's named as it was built, and its bonds show what it became. Only a few of the added and near atoms have a hole. Most near ones were picked for a bond to an added atom or for the largest change of their potential in our DFT code, so they aren't typical. Each charge has the spin that a search for lower electronic states found in our DFT code, and keeps it with the hole. Of the charges that stayed at the defect, those given are up to three that HSE06 has lowest as the Fermi level crosses the gap of Al₀.₂₅Ga₀.₇₅N, with the one at its top, and the neutral one of a bare O vacancy. None under −4 was tried, and those over +4 only for some impurities and added protons. The defect's own images are removed by that model too, with static permittivities, and its cell is lined up with the clean stack at the far atoms. The PAW files are Al_GW, F, Ga_d, H, N, O and Si_GW. VASP's warning from BRMIX comes once, as a charged cell's run starts from neutral atoms' densities, and is harmless there. Where mixing didn't settle, a run went on by direct minimisation, and any error from FEXCP is that first try's.", "known_errors": "Against measurements, this study's HSE06 values (r²SCAN's at metals) were off on average by 0.32 eV (28.4%) in 55 shifts of atoms at interfaces or defects (with the right sign in 50 of the 51 of 0.3 eV or more), 0.33 eV (12.1%) in 16 shifts between layers (with the right sign in 16 of the 16 of 0.3 eV or more) and 0.42 eV (42% of a typical shift of 1 eV) in 38 lines counted from another element's or from a metal's Fermi level. Our marks are 25% with nine right signs in ten for each of the first two groups, and 0.5 eV for the third. By those, the first misses. Without GeO₂'s values, whose miss led us to change Ge's PAW file, the first group was 0.29 eV (26.6%) off, and the first misses. 49 more measured values have no calculated one. A measured peak's assignment to a bonding is itself often inferred, and some were measured on another shell, as Ga's and Ge's 3d. Of the shifts in the first two groups, Ga's 6 were 0.39 eV (55%) off, too small. As a test of the frozen core, HSE06's shifts between gas molecules were set against all-electron ΔSCF in PySCF: F 1s was, on average over 9 shifts, 0.05 eV (3%) off, mostly too large; Ga 2p was, on average over 2 shifts, 0.08 eV (5%) too large; N 1s was, on average over 5 shifts, 0.07 eV (2%) off. In r²SCAN, a cell of twice the area moved six shifts in three clean stacks by up to 0.04 eV (4% of a shift of 1 eV), and a 4 × 4 mesh of k-points by up to 0.01. A shift between two layers includes this model's interface dipole. Its error can only be judged from the band offsets, which have the functional's own error too. In our DFT code's HSE06 its barrier for holes from Al₀.₂₅Ga₀.₇₅N into amorphous SiO₂, at its (0001) face, is 2.27 eV (70%) under one laboratory's measurement. Over this study's defects the size checks average 0.02, 0.03 and 0.07 eV at charges 0, ±1 and ±2 (about 9, 3 and 6% of the initial-state changes), though far-reaching forms have none. At ±3 and ±4, where few have one, the correction for the defect's images averages 0.4 eV (25%). No higher charge has one, so those are the least sure. ", "conventions": "A shift is positive where the binding energy is higher, and counts from a layer's mean line in the clean stack: Ga 2p and N 1s from that of the Al₀.₂₅Ga₀.₇₅N. A mean line is that of the layer's regular inner atoms, with their mean initial state and the mean screening of up to three of them. A shift's initial-state part is that of the core's Kohn–Sham level in the ground state, and its final-state part is the rest, which comes from how the hole is screened. Each binding energy is calculated as a difference from the same line in a gas, and put on an absolute scale by the measured F 1s at 694.23 eV in HF (as given in Huang, J. Chem. Theory Comput., 20, 7990, 2024) and N 1s at 405.56 eV in NH₃ (as given in Huang, J. Chem. Theory Comput., 20, 7990, 2024). A shift uses no measured value. The valence edge of Al₀.₂₅Ga₀.₇₅N is its bulk's, at the layer's middle in the clean stack, in each functional's own bands, and a crystal's includes spin–orbit coupling. Its distance from this cell's last filled level is our DFT code's, with r²SCAN's for PBEsol. A measurement from the Fermi level is higher by that level's height over the edge. An IAO charge is an atom's charge in our DFT code's intrinsic atomic orbitals, in HSE06, without the hole. Atoms keep their numbers in the clean stack. A depth counts from the plane that divides two layers, which an interface's own atoms can lie on either side of. Interface 1 is the metal face, (0001), of Al₀.₂₅Ga₀.₇₅N under SiO₂. Interface 2 is the N face, (000-1), of Al₀.₂₅Ga₀.₇₅N under SiO₂. Added atoms follow the last. A change is an atom's binding energy with the defect, less its own in the clean stack. Places in Å count from the defect's centre, with z across the layers.", "mean_lines_of_the_clean_stack": [{"line": "Ga 2p", "layer": "Al₀.₂₅Ga₀.₇₅N", "inner_atoms": 33, "of_which_a_hole_counts_in_the_mean": 1, "shift_eV": "the zero", "Ga 2p binding energy from the valence edge of Al₀.₂₅Ga₀.₇₅N, less that of gaseous GaCl₃ from the vacuum, eV": {"HSE06": -11.26, "r²SCAN": -10.67, "PBEsol": -10.31}, "standard_deviation_of_their_initial_state_shifts_in_PBEsol_eV": 0.1, "slope_of_the_layer's_initial_state_shifts_along_z_in_PBEsol_eV_per_nm": -0.15, "part of the line that is screening by the other layers, in the continuum model, eV": 0.05}, {"line": "N 1s", "layer": "Al₀.₂₅Ga₀.₇₅N", "inner_atoms": 45, "of_which_a_hole_counts_in_the_mean": 1, "shift_eV": "the zero", "N 1s binding energy from the valence edge of Al₀.₂₅Ga₀.₇₅N, eV": {"HSE06": 394.99, "r²SCAN": 395.46, "PBEsol": 395.95}, "standard_deviation_of_their_initial_state_shifts_in_PBEsol_eV": 0.16, "slope_of_the_layer's_initial_state_shifts_along_z_in_PBEsol_eV_per_nm": -0.15, "part of the line that is screening by the other layers, in the continuum model, eV": 0.05}], "the_same_atoms_in_the_clean_stack": [{"atom": "Ga138", "place": "0.7 Å into the Al₀.₂₅Ga₀.₇₅N from interface 1", "bonds_angstrom": {"H156": 1.528, "N122": 1.967, "N124": 1.977, "N125": 1.991}, "iao_charge": 0.67, "Ga 2p shift, eV": {"HSE06": -0.43, "r²SCAN": -0.4, "PBEsol": -0.39}, "parts_of_PBEsol's_shift_eV": {"initial_state": -0.46, "final_state": 0.07}}, {"atom": "N125", "place": "1.3 Å into the Al₀.₂₅Ga₀.₇₅N from interface 1", "bonds_angstrom": {"Al141": 1.817, "Ga110": 1.985, "Ga138": 1.991, "Ga143": 1.997}, "iao_charge": -0.93, "N 1s shift, eV": {"HSE06": 0.08, "r²SCAN": 0.08, "PBEsol": 0.06}, "parts_of_PBEsol's_shift_eV": {"initial_state": -0.01, "final_state": 0.07}}], "with_the_defect": [{"charge": "0", "net_spin_moment_mu_B": 0, "Fermi levels at which our DFT code's HSE06 has it lowest of the charges that stayed at the defect, in eV over the valence edge of Al₀.₂₅Ga₀.₇₅N where that layer comes nearest, in a gap of 3.72 eV": [0.0, 3.72], "place": "0.2 Å into the Al₀.₂₅Ga₀.₇₅N from interface 1", "new_bonds_angstrom": {"Ga137–F267": 2.16, "Ga138–F267": 1.99}, "atoms_with_a_hole": [{"atom": "F267", "which": "added", "place": "0.5 Å into the amorphous SiO₂ from interface 1", "bonds_angstrom": {"Ga138": 1.993, "Ga137": 2.163}, "bond_angles_degrees": [90], "iao_charge": -0.48, "F 1s binding energy from the valence edge of Al₀.₂₅Ga₀.₇₅N, eV": {"HSE06": 682.11, "r²SCAN": 682.78, "PBEsol": 683.03}}, {"atom": "Ga138", "which": "bonded to the added F", "place": "0.9 Å into the Al₀.₂₅Ga₀.₇₅N from interface 1", "bonds_angstrom": {"N122": 1.9, "N124": 1.903, "N125": 1.96, "F267": 1.993}, "iao_charge": 1.02, "Ga 2p shift, eV": {"HSE06": 0.69, "r²SCAN": 0.64, "PBEsol": 0.6}, "parts_of_PBEsol's_shift_eV": {"initial_state": 0.3, "final_state": 0.3}, "change_eV": {"HSE06": 1.13, "r²SCAN": 1.04, "PBEsol": 0.99}, "parts_of_PBEsol's_change_eV": {"initial_state": 0.76, "final_state": 0.23}}, {"atom": "N125", "which": "2.8 Å from the defect's centre", "place": "1.2 Å into the Al₀.₂₅Ga₀.₇₅N from interface 1", "bonds_angstrom": {"Al141": 1.835, "Ga138": 1.96, "Ga143": 2.02, "Ga110": 2.062}, "iao_charge": -0.91, "N 1s shift, eV": {"HSE06": 0.49, "r²SCAN": 0.47, "PBEsol": 0.43}, "parts_of_PBEsol's_shift_eV": {"initial_state": 0.45, "final_state": -0.02}, "change_eV": {"HSE06": 0.41, "r²SCAN": 0.39, "PBEsol": 0.37}, "parts_of_PBEsol's_change_eV": {"initial_state": 0.46, "final_state": -0.09}}], "near_atoms_angstrom": {"F267": [-0.14, -0.72, 0.67], "Ga138": [0.14, 0.73, -0.67], "N122": [-1.64, 0.27, -1.16], "N124": [1.56, -0.35, -1.34], "Ga137": [1.15, -2.02, -0.5], "Al136": [-1.94, -1.52, -0.44], "N125": [0.6, 2.6, -0.99], "O151": [2.58, -1.02, 0.95], "N121": [-0.6, -2.71, -1.14], "O266": [1.21, -0.31, 3.06], "Ga140": [3.28, 0.02, -0.51], "Ga148": [-2.89, 1.63, -0.58], "O153": [-2.4, -2.27, 1.08], "Ga107": [-1.59, 0.32, -3.1], "Al109": [1.55, -0.4, -3.17], "N93": [0.22, 0.85, -3.68], "O226": [-1.39, 0.13, 3.6], "Al141": [-0.72, 3.87, -0.88], "Ga110": [0.69, 2.62, -3.05]}, "PBEsol's initial-state changes of the near atoms' lines, with no hole, eV": {"Ga138 2p": 0.76, "N122 1s": 0.05, "N124 1s": 0.0, "Ga137 2p": -0.23, "Al136 2p": 0.12, "N125 1s": 0.46, "O151 1s": -0.14, "N121 1s": -0.37, "O266 1s": -0.09, "Ga140 2p": -0.06, "Ga148 2p": 0.02, "O153 1s": -0.15, "Ga107 2p": 0.03, "Al109 2p": 0.03, "N93 1s": 0.1, "O226 1s": 0.0, "Al141 2p": 0.16, "Ga110 2p": 0.22}}], "agreement_of_the_functionals_on_the_changes": {"margin": 0.1, "all methods": {"on_each_atom's_sign": {"agree": 2, "disagree": 0}, "on_each_pair's_order": {"agree": 1, "disagree": 0}}, "r²SCAN against HSE06": {"on_each_atom's_sign": {"agree": 2, "disagree": 0}, "on_each_pair's_order": {"agree": 1, "disagree": 0}, "mean_difference": -0.055, "mean_absolute_difference_as_percent_of_the_mean_size": 7.1, "mean_absolute_difference_in_changes_between_atoms_as_percent_of_their_mean_size": 9.7}, "PBEsol against HSE06": {"on_each_atom's_sign": {"agree": 2, "disagree": 0}, "on_each_pair's_order": {"agree": 1, "disagree": 0}, "mean_difference": -0.09, "mean_absolute_difference_as_percent_of_the_mean_size": 11.7, "mean_absolute_difference_in_changes_between_atoms_as_percent_of_their_mean_size": 13.9}}, "median minutes for one hole on 32 CPUs, with each functional starting from the last one's orbitals": {"PBEsol": 4.6, "r²SCAN": 4.5, "HSE06": 43.8}, "run_times": ["single points of the ground state in VASP, in PBEsol, then r²SCAN, then HSE06, 2 runs (266 atoms): 3,289 to 3,688 s each on 32 vCPUs (AMD EPYC, Intel Xeon).", "single points with a core hole in VASP, in PBEsol, then r²SCAN, then HSE06, 7 runs (266 atoms): 2,329 to 3,632 s each on 32 vCPUs (AMD EPYC, Intel Xeon)."]}